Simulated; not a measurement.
{"formula": "Ti2TaB4", "space_group": "Immm", "property": "relaxed structure and formation energy", "method": {"name": "r²SCAN", "program": "dft", "known_error": "On alloys and other crystals with few anions or none in our tests, it missed measured formation enthalpies by 0.05 eV per atom and volumes by 1.5% on average. Its competing phases and elements may have used any of our builds. Put on one zero, their energies agreed within 0.13 meV per atom in nine of ten, but about one magnetic run in fifty ended in another state."}, "notes": ["A learned potential took the relaxation's first steps, and DFT finished it. No distortion of lower symmetry was looked for, except any that an order of spins or orbitals brings, so the crystal may be unstable against one.", "The values with spin–orbit coupling rest on a further run, with no atom moved. All the others leave it out.", "The hull is built from a list of measured and predicted phases of these elements, in the same method. Most of those were relaxed by a learned potential and then loosely by DFT, which in a few left the potential's cell as it was.", "In our tests the cohesive energies of 22 transition metals missed by 0.4 eV per atom on average, and a compound carries its elements' errors in proportion.", "The states at the Fermi level are averaged over about 0.1 eV.", "A label such as B1 counts that element's sites, in the structure's order.", "The formation energy is relative to ω-Ti (lower in r²SCAN than its usual form), bcc Ta and α-rhombohedral B.", "Our list of phases has no other structure of this formula, so none was compared."], "values": {"formation_energy_eV_per_atom": -0.949, "energy_above_hull_meV_per_atom": 50, "cohesive_energy_eV_per_atom": 6.96, "band_gap_eV": 0.0, "states_at_fermi_level_per_eV_per_atom": 0.28, "unenhanced_sommerfeld_coefficient_mJ_per_K2_per_mol_of_atoms": 0.65, "density_g_per_cm3": 7.69, "volume_Å3_per_atom": 9.86, "magnetic_order": "none", "formation_energy_with_spin_orbit_eV_per_atom": -0.947, "band_gap_with_spin_orbit_eV": 0.0, "states_at_fermi_level_with_spin_orbit_per_eV_per_atom": 0.28, "dimensions_of_bonding": 3, "is_polar": false, "nearest_neighbours_Å": {"B–B": 1.79, "Ti–B": 2.33, "Ta–B": 2.42}, "neighbours": {"Ti": "7 B (2 at 2.33, 4 at 2.35 and 1 at 2.48 Å), 8 Ti (4 at 2.85, 2 at 3.06 and 2 at 3.27 Å) and 2 Ta at 2.99 Å", "Ta": "12 B (8 at 2.42 and 4 at 2.47 Å), 4 Ti at 2.99 Å and 4 Ta (2 at 3.06 and 2 at 3.27 Å)", "B1": "2 B at 1.79 Å (117° apart), 5 Ti (4 at 2.35 and 1 at 2.48 Å) and 2 Ta at 2.47 Å", "B2": "3 B (2 at 1.79 and 1 at 1.83 Å), 2 Ti at 2.33 Å and 4 Ta at 2.42 Å"}, "lowest_mixture_of_other_formulas": [{"formula": "TiTaB2", "space_group": "Amm2", "share_of_atoms": 0.571, "formation_energy_eV_per_atom": -0.912, "structure_is_by_analogy": true}, {"formula": "TiB2", "space_group": "P6/mmm", "share_of_atoms": 0.429, "formation_energy_eV_per_atom": -1.115, "structure_is_from": "the Materials Project"}], "energy_above_that_mixture_meV_per_atom": 50}, "structure": {"cell": {"a": 3.055, "b": 3.275, "c": 13.801}, "sites": [["Ti", "4i", 0, 0, 0.1864], ["Ta", "2b", 0, 0.5, 0.5], ["B", "4i", 0, 0, 0.3661], ["B", "4j", 0.5, 0, 0.4336]], "relaxed_in": "r²SCAN", "before_relaxation": {"source": "a calculated one from the Open Quantum Materials Database", "space_group": "Immm", "cell": {"a": 3.063, "b": 3.285, "c": 13.81}, "sites": [["Ti", "4i", 0, 0, 0.187], ["Ta", "2b", 0, 0.5, 0.5], ["B", "4i", 0, 0, 0.3663], ["B", "4j", 0.5, 0, 0.4334]]}}, "notes_on_the_results": {"notes": ["The relaxed crystal is itself among the listed phases, one from OQMD.", "No lower state came from starting with parallel spins."]}, "run_times": {"relaxation_and_ground_state": ["The learned potential PET-MAD, first guess at the structure, which DFT may not use (7 atoms): 11 s on 4 vCPUs (Intel Xeon).", "r²SCAN single point, 5 runs (7 atoms): from 6 s (512 k-points, light settings) to 12 s (1,280 k-points) on 4 vCPUs (AMD EPYC), summing to 42 s.", "r²SCAN relaxation (7 atoms, 576 k-points, 7 steps): 8 s on 16 vCPUs (AMD EPYC).", "r²SCAN single point with band energies (7 atoms, 640 k-points, bands at 512 k-points): 7 s on 16 vCPUs (AMD EPYC).", "r²SCAN single point with density of states (7 atoms, 405 k-points, 3,240-point k-mesh for the density of states): 7 s on 16 vCPUs (AMD EPYC).", "r²SCAN+SOC single point with density of states (7 atoms, 405 k-points, 3,240-point k-mesh for the density of states): 19 s on 16 vCPUs (AMD EPYC).", "Together these used 14 vCPU-minutes."]}}